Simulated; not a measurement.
{"defect": "interstitial O", "place": "0.4 Å into the amorphous ZrO₂ from interface 1, amorphous ZrO₂ under amorphous SiO₂", "stack": "amorphous ZrO₂ on amorphous SiO₂", "series": ["interstitial O beside site 222 in a stack of amorphous HfO₂ on amorphous SiO₂, and in stacks of the same bonding, by the share of Zr among Hf and Zr"], "model": "The clean cell has 225 atoms and is 11.0 × 11.0 Å in the plane. It repeats 12 Å of amorphous ZrO₂ and 12 Å of amorphous SiO₂, with no vacuum. The periodic stack has 12 Å of amorphous ZrO₂ and 12 Å of amorphous SiO₂, with two abrupt interfaces and no hydrogen. Both glasses were melted and quenched together, with walls to keep their cations from mixing, on the learned potential NEP89, and then annealed on the learned potential PET-MAD, while a restraint kept the layers from polarising along the normal. This one was chosen from 12 that r²SCAN relaxed, by their energies, gaps, built-in fields and odd coordinations. It was made with Hf, of which Zr then replaced all. r²SCAN aged it by keeping whichever of 483 local disturbances lowered it, and relaxed its atoms and its period at a fixed area. It is one model of many possible local structures.", "method": "Plane-wave PAW DFT in our DFT code, with waves that fade out about a cutoff of 510 eV and end at 561, the one k-point (¼, ¼, ¼) and 0.01 eV of Gaussian smearing. The meta-GGA r²SCAN and the screened hybrid HSE06 each relaxed all the atoms, at a fixed lattice. The learned potential PET-MAD, which knows no charge, relaxed 74 starts near this site and proposed 31 forms. Rough neutral single points, and then the relaxed states' orbitals, suggested which charges could be stable with the Fermi level between about -0.8 and 6.7 eV on HSE06's scale below. No charge past ±4 was tried, nor past ±2 in a cell that differs from the clean one only by an O atom or an added H. r²SCAN relaxed the likeliest forms, and some that were built by rule, with the charge +2, +1, 0, −1 or −2. In each charge that it held, it also relaxed any new form among the lowest two that another learned potential found from those forms and 32 or more distortions. That search had two rounds, whose starts and forms are counted together, repeats included. The second had more and other distortions, and handed up to twice as many forms to r²SCAN. HSE06 relaxed the lowest of them and further starts, with the charge +2, +1, 0, −1 or −2. Each charge's lowest state was then solved again, in every functional, with a free spin and a search for lower electronic states. A charge counts only if it stays at the defect. Its periodic images are removed by this study's own solution of Komsa and Pasquarello's model, with a Gaussian charge and a fitted dipole between layers of calculated permittivity, lined up at the far atoms. As a check, HSE06 relaxed each state again in a cell of twice the area, without that search. A layer's band edges are calculated apart, in the same functional on a k-mesh, and lined up by the potential at its inner atoms. They are the bulk material's, and lack a thin layer's confinement, though a monolayer's are those of the lone sheet. A crystal's have r²SCAN's shift from spin–orbit coupling, which nothing else has, and a glass's lie in the tails of its bands. No energy has vibrations or temperature.", "known_errors": "Against 10 measured levels of dangling bonds at Si and SiC under SiO₂, HSE06 was 0.58 eV off on average (28% of the gap). That failed our check, as it did no better between like cases than predicting no change. On Si its +1/0 levels were on average 0.31 eV too low (28%), and its 0/−1 levels 0.13 eV too high (12%). On SiC those of a C adatom over a second-layer C, which may not be the measured centre, were 2.01 eV too high (62%). Against 46 measured levels of main-group defects in bulk crystals, placed in the middle of such stacks' channels, HSE06 gave a value for 43, and was 0.13 eV off on average (7% of the gap). That missed our marks, but beat predicting no change between like cases. Against 24 measured levels of transition metals placed likewise, HSE06 was 0.18 eV off on average (13% of the gap). That passed our check. Against 9 measured levels in insulators, which are less surely assigned, HSE06 gave a value for 7, and was 0.54 eV off on average (8% of the insulator's calculated gap), mostly too low. That missed our marks, but beat predicting no change between like cases. Against 36 measured valence offsets at insulators, HSE06 was 0.73 eV off on average (36% of their size), mostly too low. That missed our marks, but beat predicting no change between like cases. HSE06's isotropic hyperfine couplings were a median of 22% from 9 measured ones. That missed our marks, but beat predicting no change between like cases. A 4×4 k-mesh moved r²SCAN's formation energies of seven defects by up to 0.03 eV (about 1%) in a stack on Si that is 12 Å wide, and a Si vacancy's by 0.18 eV (about 5%) in one of 11 Å. The search for forms had one round unless the method says two, and it can miss a lower one, above all in a glass. After one round, a harder search put some charge over 0.1 eV lower in r²SCAN in 18 of 70 random defects, by 0.55 eV on average (19% of those formation energies) and up to 1.3. After two, a third round did so in 8 of 50 others, by 0.47 eV on average (23% of those formation energies) and up to 1.0. A state with fewer than two unpaired electrons had our DFT code's light search for lower electronic states, and its standard one lowered none of 180 such states. In 139 defects, VASP's r²SCAN levels on the same structures differed by 0.02 eV on average (0.8% of the first layer's HSE06 gap).", "notes": ["In HSE06 these atoms have left their sites in the clean stack, by up to 1.9 Å: in charge +2 and +1, O91; in charge −1 and −2, O71. The energies and levels of such a charge include that rearrangement.", "In HSE06's charge +2, +1, 0, −1 and −2 the stack has rebonded well beyond the defect, and an atom over 5 Å away has moved by over 1 Å. Its energy and levels include that rearrangement.", "In HSE06's charge +2, +1, 0, −1 and −2 the atoms that have moved or rebonded reach nearly or right across the cell, so that form may need its own periodic images. ", "A level within about 1 eV of an edge of amorphous ZrO₂ may be that of a carrier which the glass traps by itself, beside the defect."], "conventions": "Edges, levels and orbitals count from each functional's own valence edge of amorphous ZrO₂, where that layer comes nearest to the defect. A formation energy has the Fermi level there, and exchanges atoms with O₂ molecules. Atoms keep their numbers in the clean stack. The near atoms' places count from the defect's centre, with z across the layers. Each is at its periodic image nearest that, so a bond may cross the cell's edge. An IAO charge is an atom's charge in our DFT code's intrinsic atomic orbitals. A distortion includes any shift of whole layers against each other, which so small a cell can exaggerate.", "band_edges_eV": {"HSE06": {"amorphous ZrO₂": {"valence": 0.0, "conduction": 5.06}, "amorphous SiO₂": {"valence": -0.77, "conduction": 6.7}}, "HISS": {"amorphous ZrO₂": {"valence": 0.0, "conduction": 5.85}, "amorphous SiO₂": {"valence": -0.88, "conduction": 7.66}}, "TASK": {"amorphous ZrO₂": {"valence": 0.0, "conduction": 4.67}, "amorphous SiO₂": {"valence": -0.77, "conduction": 7.72}}, "r²SCAN": {"amorphous ZrO₂": {"valence": 0.0, "conduction": 3.99}, "amorphous SiO₂": {"valence": -0.65, "conduction": 5.71}}}, "lowest held charges as the Fermi level rises through the gap of amorphous ZrO₂": {"HSE06": ["+2", "+1", "0", "−2"], "HISS": ["+2", "+1", "0", "−2"], "TASK": ["+1", "−2"], "r²SCAN": ["+1", "−2"]}, "charge_transition_levels": [{"charges": "+2/+1", "eV": {"HSE06": 0.54, "HISS": 0.97, "TASK": -0.35, "r²SCAN": -0.19}, "against amorphous ZrO₂": {"in the gap": ["HSE06", "HISS"], "under the valence edge": ["TASK", "r²SCAN"]}, "in_HSE06": {"both_charges_can_be_the_lowest": true, "mass_weighted_distortion_angstrom_root_u": 8.4, "note": "The two charges differ in their bonds, so the distortion and any relaxation energy include that rebonding, which may have a barrier.", "from the edges of amorphous ZrO₂, eV": {"over_valence": 0.54, "under_conduction": 4.52}, "from the edges of amorphous SiO₂, eV": {"over_valence": 1.31, "under_conduction": 6.16}}}, {"charges": "+1/0", "eV": {"HSE06": 1.32, "HISS": 1.7, "TASK": 0.9, "r²SCAN": 0.61}, "against amorphous ZrO₂": {"in the gap": ["HSE06", "HISS", "TASK", "r²SCAN"]}, "in_HSE06": {"both_charges_can_be_the_lowest": true, "mass_weighted_distortion_angstrom_root_u": 10.7, "note": "The two charges differ in their bonds, so the distortion and any relaxation energy include that rebonding, which may have a barrier.", "from the edges of amorphous ZrO₂, eV": {"over_valence": 1.32, "under_conduction": 3.74}, "from the edges of amorphous SiO₂, eV": {"over_valence": 2.09, "under_conduction": 5.38}, "at the fixed atoms of charge +1": {"vertical_level_eV": 3.44, "relaxation_energy_eV": 2.12}}}, {"charges": "+1/−2", "eV": {"HSE06": 1.34, "HISS": 1.79, "TASK": 0.74, "r²SCAN": 0.59}, "against amorphous ZrO₂": {"in the gap": ["HSE06", "HISS", "TASK", "r²SCAN"]}}, {"charges": "0/−1", "eV": {"HSE06": 1.57, "HISS": 2.08, "TASK": 0.83, "r²SCAN": 0.7}, "against amorphous ZrO₂": {"in the gap": ["HSE06", "HISS", "TASK", "r²SCAN"]}, "in_HSE06": {"both_charges_can_be_the_lowest": false, "mass_weighted_distortion_angstrom_root_u": 14.9, "note": "The two charges differ in their bonds, so the distortion and any relaxation energy include that rebonding, which may have a barrier.", "from the edges of amorphous ZrO₂, eV": {"over_valence": 1.57, "under_conduction": 3.49}, "from the edges of amorphous SiO₂, eV": {"over_valence": 2.34, "under_conduction": 5.13}}}, {"charges": "0/−2", "eV": {"HSE06": 1.34, "HISS": 1.84, "TASK": 0.67, "r²SCAN": 0.58}, "against amorphous ZrO₂": {"in the gap": ["HSE06", "HISS", "TASK", "r²SCAN"]}, "in_HSE06": {"both_charges_can_be_the_lowest": true, "mass_weighted_distortion_angstrom_root_u": 17.0, "note": "The two charges differ in their bonds, so the distortion and any relaxation energy include that rebonding, which may have a barrier.", "from the edges of amorphous ZrO₂, eV": {"over_valence": 1.34, "under_conduction": 3.72}, "from the edges of amorphous SiO₂, eV": {"over_valence": 2.12, "under_conduction": 5.36}}}, {"charges": "−1/−2", "eV": {"HSE06": 1.12, "HISS": 1.6, "TASK": 0.5, "r²SCAN": 0.46}, "against amorphous ZrO₂": {"in the gap": ["HSE06", "HISS", "TASK", "r²SCAN"]}, "in_HSE06": {"both_charges_can_be_the_lowest": false, "mass_weighted_distortion_angstrom_root_u": 9.7, "note": "The two charges differ in their bonds, so the distortion and any relaxation energy include that rebonding, which may have a barrier.", "from the edges of amorphous ZrO₂, eV": {"over_valence": 1.12, "under_conduction": 3.95}, "from the edges of amorphous SiO₂, eV": {"over_valence": 1.89, "under_conduction": 5.58}, "at the fixed atoms of charge −1": {"vertical_level_eV": 2.92, "relaxation_energy_eV": 1.8}}}], "U = E(q+1) + E(q−1) − 2E(q), in eV, by q": {"+1": {"HSE06": 0.78, "HISS": 0.74, "TASK": 1.25, "r²SCAN": 0.8}, "0": {"HSE06": 0.25, "HISS": 0.38, "TASK": -0.07, "r²SCAN": 0.09}, "−1": {"HSE06": -0.46, "HISS": -0.48, "TASK": -0.32, "r²SCAN": -0.24}}, "charge_states": [{"charge": "+2", "formation_energy_eV": {"HISS": -1.15}, "in_HSE06": {"net_spin_moment_mu_B": 0, "atoms": [{"atom": "O226", "bonds_angstrom": {"O91": 1.378, "Zr10": 2.1}, "bond_angles_degrees": [106.2], "iao_charge": -0.41}, {"atom": "Zr1", "bonds_angstrom": {"O210": 1.941, "O224": 2.005, "O215": 2.045, "O47": 2.079, "O43": 2.135}, "iao_charge": 1.65, "iao_charge_in_the_clean_stack": 1.63}, {"atom": "O79", "bonds_angstrom": {"Zr3": 2.06, "Zr35": 2.082, "Zr6": 2.196}, "bond_angles_degrees": [98.9, 108.2, 113.2], "iao_charge": -0.78, "iao_charge_in_the_clean_stack": -0.76}, {"atom": "Zr8", "bonds_angstrom": {"O163": 1.924, "O193": 1.968, "O100": 2.048, "O220": 2.115, "O69": 2.13}, "iao_charge": 1.52, "iao_charge_in_the_clean_stack": 1.57}, {"atom": "O91", "bonds_angstrom": {"O226": 1.378, "O222": 1.453, "Zr20": 2.442}, "bond_angles_degrees": [68.8, 112.5, 125.0], "iao_charge": -0.03, "iao_charge_in_the_clean_stack": -0.79}, {"atom": "Zr9", "bonds_angstrom": {"O184": 2.012, "O160": 2.044, "O56": 2.105, "O113": 2.116, "O163": 2.154, "O100": 2.554}, "iao_charge": 1.62, "iao_charge_in_the_clean_stack": 1.62}, {"atom": "O204", "bonds_angstrom": {"Zr12": 2.05, "Zr13": 2.121, "Zr11": 2.146}, "bond_angles_degrees": [97.3, 126.8, 131.8], "iao_charge": -0.8, "iao_charge_in_the_clean_stack": -0.81}, {"atom": "Zr10", "bonds_angstrom": {"O179": 1.931, "O195": 1.999, "O177": 2.02, "O226": 2.1, "O71": 2.442, "O220": 2.759}, "iao_charge": 1.64, "iao_charge_in_the_clean_stack": 1.64}], "new_bonds_angstrom": {"Zr6–O79": 2.2, "Zr9–O100": 2.55, "Zr10–O71": 2.44, "Zr10–O226": 2.1, "Zr14–O50": 2.26, "Zr19–O76": 2.34, "Zr20–O80": 2.31, "Zr23–O215": 2.1, "Zr35–O120": 2.58, "Zr38–O103": 2.8, "Zr39–O105": 2.35, "Zr40–O209": 2.19, "O91–O222": 1.45, "O91–O226": 1.38}, "broken_bonds_angstrom": {"Zr1–O79": 2.99, "Zr8–O91": 3.88, "Zr9–O204": 3.35, "Zr10–O215": 4.17, "Zr11–O69": 3.74, "Zr12–O194": 3.18, "Zr17–O78": 2.92, "Zr20–O50": 3.37, "Zr24–O195": 3.26, "Zr28–O89": 3.18, "Zr35–O43": 3.46, "Zr38–O109": 2.97}, "largest_move_of_a_host_atom_angstrom": {"within 5 Å": 1.91, "beyond": 1.18}, "localised_orbitals": [{"eV": -0.18, "spin": "both", "filling": 1.0, "share_on_the_near_atoms": 0.84, "largest_shares": {"O226": 0.35, "O91": 0.28, "O222": 0.11}}], "included_correction_for_periodic_images_eV": 0.1, "near_atoms_angstrom": {"O226": [-0.37, -0.29, 0.24], "O91": [-1.31, 0.05, -0.71], "Zr10": [1.26, -1.09, -0.81], "O71": [1.87, 1.24, -0.4], "O61": [1.11, 0.98, 2.23], "O222": [-2.45, -0.85, -0.7], "Si131": [1.55, 1.94, 1.04], "O195": [0.04, -2.09, -2.03], "O179": [1.57, -2.45, 0.53], "O49": [-1.64, -0.19, 2.87], "O83": [0.55, 3.21, 0.92], "O72": [-0.94, -3.14, 0.9], "O69": [-0.84, 0.81, -3.22], "Zr20": [-1.58, -1.06, -2.87], "O177": [3.27, -0.99, -1.05], "O193": [0.28, 2.98, -2.19], "O46": [-3.28, 1.11, 1.38], "Si125": [-2.33, 1.26, 2.66], "Zr8": [1.14, 1.6, -3.28], "O220": [2.04, -0.32, -3.34], "O100": [3.13, 2.01, -2.98], "O47": [2.49, 4.23, -0.97], "O215": [1.58, -4.92, -2.42], "O163": [1.37, 2.12, -5.12], "O210": [4.24, -3.82, -1.1], "Zr3": [-4.67, -2.47, -3.24], "O43": [4.8, 3.93, -1.91], "Zr6": [-2.73, -5.32, -3.03], "Zr1": [3.54, -5.35, -2.06], "O56": [3.4, 0.5, -5.88], "Zr9": [3.46, 2.56, -5.45], "Zr11": [-0.03, 1.48, -6.81], "O79": [-4.78, -4.52, -3.09], "O224": [3.68, -5.17, -4.05], "O160": [5.06, 3.55, -4.65], "O184": [2.75, 4.13, -6.5], "O204": [1.65, 1.68, -8.13], "O113": [4.35, 2.3, -7.35], "Zr35": [-5.42, -5.44, -4.85], "Zr12": [1.22, 0.09, -9.34], "Zr13": [2.81, 3.43, -8.45]}}}, {"charge": "+1", "formation_energy_eV": {"HSE06": 0.09, "HISS": -0.19, "r²SCAN": 0.48}, "in_HSE06": {"net_spin_moment_mu_B": 1, "atoms": [{"atom": "O226", "bonds_angstrom": {"O91": 1.301, "Zr10": 2.183}, "bond_angles_degrees": [74.0], "iao_charge": -0.14}, {"atom": "O91", "bonds_angstrom": {"O226": 1.301, "Zr10": 2.211, "Zr20": 2.664}, "bond_angles_degrees": [71.6, 90.9, 121.2], "iao_charge": -0.25, "iao_charge_in_the_clean_stack": -0.79}, {"atom": "Zr1", "bonds_angstrom": {"O210": 1.938, "O224": 2.017, "O215": 2.051, "O47": 2.069, "O43": 2.131}, "iao_charge": 1.64, "iao_charge_in_the_clean_stack": 1.63}, {"atom": "O79", "bonds_angstrom": {"Zr3": 2.061, "Zr35": 2.068, "Zr6": 2.265}, "bond_angles_degrees": [98.7, 104.3, 114.3], "iao_charge": -0.79, "iao_charge_in_the_clean_stack": -0.76}, {"atom": "Zr8", "bonds_angstrom": {"O163": 1.925, "O193": 1.973, "O100": 2.052, "O220": 2.102, "O69": 2.136}, "iao_charge": 1.52, "iao_charge_in_the_clean_stack": 1.57}, {"atom": "Zr9", "bonds_angstrom": {"O184": 2.017, "O160": 2.027, "O56": 2.09, "O113": 2.099, "O163": 2.112, "O100": 2.799}, "iao_charge": 1.61, "iao_charge_in_the_clean_stack": 1.62}, {"atom": "O204", "bonds_angstrom": {"Zr12": 2.046, "Zr13": 2.128, "Zr11": 2.147}, "bond_angles_degrees": [97.6, 127.4, 130.8], "iao_charge": -0.8, "iao_charge_in_the_clean_stack": -0.81}, {"atom": "Zr10", "bonds_angstrom": {"O179": 1.94, "O177": 1.993, "O195": 2.011, "O226": 2.183, "O91": 2.211, "O71": 2.485}, "iao_charge": 1.59, "iao_charge_in_the_clean_stack": 1.64}], "new_bonds_angstrom": {"Zr6–O79": 2.26, "Zr9–O100": 2.8, "Zr10–O71": 2.48, "Zr10–O226": 2.18, "Zr12–O74": 2.8, "Zr14–O50": 2.26, "Zr19–O76": 2.48, "Zr20–O80": 2.45, "Zr23–O215": 2.09, "Zr35–O120": 2.65, "Zr39–O105": 2.39, "Zr40–O209": 2.47, "O91–O226": 1.3}, "broken_bonds_angstrom": {"Zr1–O79": 2.85, "Zr8–O91": 3.11, "Zr9–O204": 3.31, "Zr10–O215": 4.29, "Zr11–O69": 3.68, "Zr12–O194": 3.26, "Zr20–O50": 3.05, "Zr24–O195": 3.17, "Zr28–O89": 3.14, "Zr35–O43": 3.42}, "largest_move_of_a_host_atom_angstrom": {"within 5 Å": 1.35, "beyond": 1.18}, "hirshfeld_spins": {"O226": 0.53, "O91": 0.41}, "hyperfine_couplings_MHz": [{"atom": "O226", "isotope": "O-17", "isotropic": -43.7, "principal_values": [-240.7, 51.3, 58.3]}, {"atom": "O91", "isotope": "O-17", "isotropic": -38.5, "principal_values": [-191.4, 34.5, 41.4]}, {"atom": "O61", "isotope": "O-17", "isotropic": -4.1, "principal_values": [-8.2, -2.1, -2.1]}, {"atom": "O193", "isotope": "O-17", "isotropic": -1.7, "principal_values": [-4.8, -0.2, -0.2]}], "localised_orbitals": [{"eV": 2.8, "spin": "down", "filling": 0.0, "share_on_the_near_atoms": 0.96, "largest_shares": {"O226": 0.48, "O91": 0.37}}], "included_correction_for_periodic_images_eV": 0.02, "near_atoms_angstrom": {"O226": [-0.34, 0.05, 0.39], "O91": [-0.44, 0.47, -0.84], "Zr10": [1.21, -1.0, -0.74], "O71": [2.04, 1.28, -0.18], "O195": [-0.05, -2.05, -1.9], "O179": [1.45, -2.38, 0.61], "O61": [1.14, 1.13, 2.39], "Si131": [1.67, 2.06, 1.2], "O222": [-2.72, -1.01, -0.81], "O49": [-1.6, -0.17, 2.83], "Zr20": [-1.67, -0.98, -2.7], "O72": [-1.05, -3.08, 0.91], "O83": [0.62, 3.28, 0.97], "O69": [-0.87, 0.82, -3.27], "O177": [3.18, -1.03, -1.04], "O46": [-3.25, 1.09, 1.3], "O193": [0.35, 2.96, -2.17], "Si125": [-2.32, 1.28, 2.59], "Zr8": [1.14, 1.55, -3.29], "O220": [2.04, -0.35, -3.37], "O100": [3.11, 1.89, -2.82], "O47": [2.56, 4.23, -0.92], "O163": [1.43, 2.12, -5.11], "O215": [1.61, -4.93, -2.42], "O210": [4.2, -3.87, -1.09], "Zr3": [-4.74, -2.53, -3.28], "O43": [4.83, 3.87, -1.96], "Zr6": [-2.75, -5.3, -3.0], "Zr1": [3.58, -5.41, -2.09], "O56": [3.41, 0.49, -5.94], "Zr11": [-0.01, 1.44, -6.8], "Zr9": [3.45, 2.54, -5.52], "O79": [-4.89, -4.58, -3.13], "O224": [3.65, -5.27, -4.1], "O160": [5.04, 3.47, -4.67], "O184": [2.74, 4.12, -6.55], "O204": [1.64, 1.67, -8.15], "O113": [4.34, 2.3, -7.41], "Zr35": [-5.44, 5.47, -4.89], "Zr12": [1.22, 0.08, -9.37], "Zr13": [2.79, 3.42, -8.5]}}}, {"charge": "0", "formation_energy_eV": {"HSE06": 1.41, "HISS": 1.52, "r²SCAN": 1.09}, "in_HSE06": {"net_spin_moment_mu_B": 0, "atoms": [{"atom": "O226", "bonds_angstrom": {"O91": 1.441, "Zr10": 2.004}, "bond_angles_degrees": [76.1], "iao_charge": -0.39}, {"atom": "Zr9", "bonds_angstrom": {"O184": 2.035, "O160": 2.053, "O56": 2.07, "O163": 2.159, "O113": 2.205, "O100": 2.332}, "iao_charge": 1.63, "iao_charge_in_the_clean_stack": 1.62}, {"atom": "O204", "bonds_angstrom": {"Zr12": 2.036, "Zr13": 2.082, "Zr11": 2.17}, "bond_angles_degrees": [93.9, 131.2, 131.8], "iao_charge": -0.79, "iao_charge_in_the_clean_stack": -0.81}, {"atom": "Zr10", "bonds_angstrom": {"O179": 1.973, "O226": 2.004, "O177": 2.027, "O195": 2.036, "O91": 2.17, "O220": 2.501}, "iao_charge": 1.59, "iao_charge_in_the_clean_stack": 1.64}, {"atom": "O215", "bonds_angstrom": {"Zr1": 2.058, "Zr23": 2.088, "Zr33": 2.157}, "bond_angles_degrees": [104.3, 105.3, 148.7], "iao_charge": -0.79, "iao_charge_in_the_clean_stack": -0.83}, {"atom": "Zr11", "bonds_angstrom": {"O181": 2.004, "O84": 2.028, "O194": 2.1, "O163": 2.152, "O204": 2.17, "O65": 2.253}, "iao_charge": 1.63, "iao_charge_in_the_clean_stack": 1.63}, {"atom": "O69", "bonds_angstrom": {"Zr20": 2.076, "Zr8": 2.204, "Zr34": 2.213}, "bond_angles_degrees": [93.9, 113.7, 114.6], "iao_charge": -0.83, "iao_charge_in_the_clean_stack": -0.86}, {"atom": "Zr20", "bonds_angstrom": {"O69": 2.076, "O109": 2.095, "O106": 2.123, "O195": 2.135, "O222": 2.146, "O91": 2.263, "O80": 2.657}, "iao_charge": 1.6, "iao_charge_in_the_clean_stack": 1.61}], "new_bonds_angstrom": {"Zr6–O79": 2.29, "Zr8–O71": 2.62, "Zr9–O100": 2.33, "Zr10–O226": 2.0, "Zr14–O50": 2.28, "Zr19–O76": 2.37, "Zr20–O80": 2.66, "Zr23–O215": 2.09, "Zr39–O105": 2.4, "Zr40–O209": 2.54, "O91–O226": 1.44}, "broken_bonds_angstrom": {"Zr9–O204": 3.21, "Zr10–O215": 3.86, "Zr11–O69": 3.22, "Zr20–O50": 3.03, "Zr24–O195": 2.94, "Zr28–O89": 3.15, "Zr35–O43": 3.31}, "largest_move_of_a_host_atom_angstrom": {"within 5 Å": 1.08, "beyond": 1.06}, "localised_orbitals": [{"eV": -0.02, "spin": "both", "filling": 1.0, "share_on_the_near_atoms": 0.89, "largest_shares": {"O226": 0.53, "O91": 0.22}}], "included_correction_for_periodic_images_eV": 0.0, "near_atoms_angstrom": {"O226": [0.0, 0.0, 0.0], "O91": [-0.18, 0.33, -1.39], "Zr10": [1.26, -1.23, -0.95], "O71": [2.07, 1.5, -0.51], "O61": [1.23, 1.0, 2.16], "Si131": [1.65, 2.0, 0.98], "O222": [-2.64, -0.98, -0.87], "O179": [1.55, -2.5, 0.53], "O195": [-0.16, -2.29, -1.96], "O49": [-1.58, -0.22, 2.78], "Zr20": [-1.57, -0.87, -2.72], "O72": [-0.98, -3.08, 0.93], "O83": [0.61, 3.24, 0.88], "Zr8": [1.15, 1.48, -2.97], "O177": [3.27, -0.98, -0.98], "O46": [-3.17, 1.09, 1.25], "Si125": [1.24, 2.55], "O69": [-0.92, 0.94, -3.51], "O220": [2.02, -3.21], "Zr34": [-1.81, 2.71, -2.52], "O100": [3.17, 1.95, -3.06], "O106": [-0.77, -1.89, -4.4], "O80": [-2.9, -3.14, -2.34], "Zr23": [0.54, 4.85, -1.16], "O109": [-3.27, -1.0, -3.93], "Zr33": [0.11, -3.81, -3.56], "O163": [1.31, 1.85, -4.95], "O215": [1.6, -4.81, -2.36], "O194": [0.84, -0.43, -6.58], "Zr11": [-0.06, 1.46, -6.56], "O56": [3.43, -5.78], "Zr1": [3.57, -5.33, -2.07], "Zr9": [3.34, 2.47, -5.33], "O84": [-2.08, 1.51, -6.38], "O181": [-0.38, 3.44, -6.49], "O160": [5.03, 3.43, -4.67], "O184": [2.67, 4.06, -6.4], "O204": [1.6, 1.75, -7.93], "O65": [-0.76, 0.58, -8.51], "O113": [4.3, 2.27, -7.31], "Zr12": [1.17, 0.09, -9.02], "Zr13": [2.75, 3.44, -8.35]}}, "higher_forms_without_the_electronic_search": {"HSE06": [{"eV_higher": 0.05, "net_spin_moment_mu_B": 0, "new_bonds_angstrom": {"Zr6–O79": 2.26, "Zr8–O71": 2.42, "Zr9–O100": 2.22, "Zr10–O71": 2.71, "Zr10–O226": 2.13, "Zr14–O50": 2.29, "Zr20–O80": 2.61, "Zr23–O215": 2.09, "Zr39–O105": 2.37, "Zr40–O209": 2.43, "O91–O226": 1.45, "Si131–O226": 2.01}, "broken_bonds_angstrom": {"Zr1–O79": 2.87, "Zr5–O170": 2.87, "Zr9–O204": 3.24, "Zr10–O215": 3.96, "Zr11–O69": 3.35, "Zr17–O78": 2.97, "Zr20–O50": 3.03, "Zr24–O195": 3.03, "Zr28–O89": 3.18, "Zr35–O43": 3.31}}], "r²SCAN": [{"eV_higher": 0.05, "net_spin_moment_mu_B": 0, "new_bonds_angstrom": {"Zr6–O79": 2.31, "Zr8–O71": 2.47, "Zr9–O100": 2.27, "Zr10–O71": 2.63, "Zr10–O226": 2.14, "Zr14–O50": 2.34, "Zr19–O76": 2.28, "Zr20–O80": 2.63, "Zr23–O215": 2.09, "Zr40–O209": 2.45, "O91–O226": 1.49, "Si131–O226": 2.04}, "broken_bonds_angstrom": {"Zr9–O204": 3.23, "Zr10–O215": 4.05, "Zr11–O69": 3.28, "Zr17–O78": 2.87, "Zr20–O50": 2.91, "Zr24–O195": 3.02, "Zr28–O89": 3.13}}, {"eV_higher": 0.14, "net_spin_moment_mu_B": 0, "new_bonds_angstrom": {"Zr6–O79": 2.31, "Zr8–O71": 2.36, "Zr9–O100": 2.23, "Zr10–O72": 2.26, "Zr10–O226": 2.1, "Zr14–O50": 2.31, "Zr19–O76": 2.26, "Zr20–O80": 2.83, "Zr23–O215": 2.1, "Zr36–O179": 2.33, "Zr40–O209": 2.39, "O91–O226": 1.48, "Si131–O226": 1.99}, "broken_bonds_angstrom": {"Zr6–O191": 3.14, "Zr9–O204": 3.18, "Zr10–O215": 3.76, "Zr10–O220": 3.24, "Zr11–O69": 3.32, "Zr17–O78": 2.89, "Zr20–O50": 2.99, "Zr28–O89": 3.11}}, {"eV_higher": 0.2, "net_spin_moment_mu_B": 0, "new_bonds_angstrom": {"Zr6–O79": 2.33, "Zr8–O71": 2.18, "Zr9–O100": 2.79, "Zr10–O72": 2.26, "Zr10–O226": 2.02, "Zr14–O50": 2.27, "Zr19–O76": 2.28, "Zr23–O215": 2.09, "Zr25–O71": 2.42, "Zr36–O179": 2.23, "Zr40–O209": 2.49, "O71–O100": 1.5, "Si131–O226": 1.59}, "broken_bonds_angstrom": {"Zr6–O191": 3.2, "Zr9–O204": 3.04, "Zr10–O215": 4.03, "Zr10–O220": 3.63, "Zr11–O69": 3.27, "Zr17–O78": 2.92, "Zr20–O50": 3.0, "Zr23–O83": 3.0, "Zr36–O162": 2.93, "O71–Si131": 3.41}}, {"eV_higher": 0.33, "net_spin_moment_mu_B": 0, "new_bonds_angstrom": {"Zr40–O226": 2.17, "O222–O226": 1.48}}]}}, {"charge": "−1", "formation_energy_eV": {"HSE06": 2.98, "HISS": 3.6, "r²SCAN": 1.79}, "in_HSE06": {"net_spin_moment_mu_B": 1, "atoms": [{"atom": "O226", "bonds_angstrom": {"Si131": 1.583, "Zr10": 2.015}, "bond_angles_degrees": [150.6], "iao_charge": -0.87}, {"atom": "O69", "bonds_angstrom": {"Zr20": 2.228, "Zr34": 2.235, "Zr8": 2.318}, "bond_angles_degrees": [93.1, 110.2, 111.7], "iao_charge": -0.61, "iao_charge_in_the_clean_stack": -0.86}, {"atom": "O91", "bonds_angstrom": {"Zr20": 2.09, "Zr10": 2.193, "Zr8": 2.216}, "bond_angles_degrees": [99.7, 103.6, 119.9], "iao_charge": -0.68, "iao_charge_in_the_clean_stack": -0.79}, {"atom": "Zr1", "bonds_angstrom": {"O210": 1.924, "O224": 2.017, "O215": 2.06, "O47": 2.072, "O43": 2.095}, "iao_charge": 1.62, "iao_charge_in_the_clean_stack": 1.63}, {"atom": "O79", "bonds_angstrom": {"Zr3": 2.054, "Zr35": 2.085, "Zr6": 2.221}, "bond_angles_degrees": [99.3, 104.8, 116.4], "iao_charge": -0.79, "iao_charge_in_the_clean_stack": -0.76}, {"atom": "Zr9", "bonds_angstrom": {"O184": 2.056, "O100": 2.057, "O56": 2.091, "O160": 2.099, "O163": 2.195, "O113": 2.269}, "iao_charge": 1.61, "iao_charge_in_the_clean_stack": 1.62}, {"atom": "O204", "bonds_angstrom": {"Zr12": 2.051, "Zr13": 2.075, "Zr11": 2.161}, "bond_angles_degrees": [92.3, 128.6, 137.6], "iao_charge": -0.79, "iao_charge_in_the_clean_stack": -0.81}, {"atom": "Zr10", "bonds_angstrom": {"O179": 2.001, "O226": 2.015, "O177": 2.021, "O195": 2.172, "O91": 2.193, "O71": 2.294}, "iao_charge": 1.66, "iao_charge_in_the_clean_stack": 1.64}], "new_bonds_angstrom": {"Zr6–O79": 2.22, "Zr8–O71": 2.14, "Zr9–O100": 2.06, "Zr10–O71": 2.29, "Zr10–O226": 2.01, "Zr14–O50": 2.29, "Zr19–O76": 2.3, "Zr20–O80": 2.45, "Zr23–O215": 2.08, "Zr25–O71": 2.52, "Zr39–O105": 2.46, "Zr40–O209": 2.42, "Si131–O226": 1.58}, "broken_bonds_angstrom": {"Zr1–O79": 2.98, "Zr9–O204": 3.27, "Zr10–O215": 4.32, "Zr10–O220": 3.07, "Zr11–O69": 3.28, "Zr17–O78": 3.0, "Zr20–O50": 3.15, "Zr23–O83": 2.9, "Zr24–O195": 3.09, "Zr28–O89": 3.06, "Zr35–O43": 3.39, "O71–Si131": 3.17}, "largest_move_of_a_host_atom_angstrom": {"within 5 Å": 1.64, "beyond": 1.1}, "hirshfeld_spins": {"O69": 0.59, "O91": 0.33}, "hyperfine_couplings_MHz": [{"atom": "O69", "isotope": "O-17", "isotropic": -51.0, "principal_values": [-255.4, 50.9, 51.4]}, {"atom": "O91", "isotope": "O-17", "isotropic": -77.9, "principal_values": [-197.5, -18.6, -17.6]}, {"atom": "Zr10", "isotope": "Zr-91", "isotropic": -22.1, "principal_values": [-33.5, -16.6, -16.2]}, {"atom": "O84", "isotope": "O-17", "isotropic": -2.8, "principal_values": [-7.9, -0.2, -0.2]}], "localised_orbitals": [{"eV": 2.89, "spin": "down", "filling": 0.0, "share_on_the_near_atoms": 0.37, "largest_shares": {"O69": 0.52, "O91": 0.29}}], "included_correction_for_periodic_images_eV": -0.05, "near_atoms_angstrom": {"O226": [0.91, 0.52, 0.7], "Zr10": [1.24, -0.87, -0.73], "O91": [-0.19, 0.41, -1.8], "Si131": [1.37, 1.79, 1.52], "O179": [1.4, -2.36, 0.6], "O195": [-0.06, -2.18, -1.88], "O222": [-2.65, -0.95, -0.78], "O71": [2.39, 1.01, -1.38], "Zr20": [-1.53, -0.96, -2.65], "O49": [-1.62, -0.17, 2.86], "O72": [-1.08, -3.07, 0.97], "O83": [0.57, 3.17, 1.2], "O61": [1.26, 1.38, 3.08], "O177": [3.13, -1.36, -1.21], "Zr8": [1.21, 1.53, -3.1], "O46": [-3.29, 1.05, 1.3], "Si125": [-2.41, 1.24, 2.62], "O69": [-0.98, 0.98, -3.6], "Zr34": [-1.81, 2.72, -2.46], "O47": [2.52, 4.19, -0.93], "O100": [3.18, -3.35], "O163": [1.31, 1.9, -5.11], "O215": [1.64, -4.85, -2.36], "O210": [4.33, -4.03, -0.95], "Zr3": [-4.63, -2.47, -3.32], "O43": [4.82, 3.88, -1.97], "Zr6": [-2.72, -5.25, -3.04], "Zr1": [3.59, -5.43, -2.04], "Zr9": [3.4, 2.5, -5.38], "Zr11": [0.0, 1.55, -6.68], "O56": [3.44, 0.5, -5.97], "O79": [-4.81, -4.51, -3.16], "O224": [3.68, -5.21, -4.05], "O160": [5.13, 3.5, -4.75], "O184": [2.74, 4.14, -6.42], "O204": [1.65, 1.82, -8.05], "O113": [4.39, 2.32, -7.41], "Zr35": [-5.43, 5.48, -4.87], "Zr12": [1.21, 0.08, -9.05], "Zr13": [2.81, 3.51, -8.36]}}, "higher_forms_without_the_electronic_search": {"HSE06": [{"eV_higher": 0.26, "net_spin_moment_mu_B": 1, "new_bonds_angstrom": {"Zr6–O79": 2.27, "Zr8–O71": 2.2, "Zr9–O100": 2.15, "Zr10–O71": 2.51, "Zr10–O226": 2.1, "Zr14–O50": 2.3, "Zr19–O76": 2.34, "Zr20–O80": 2.76, "Zr23–O215": 2.08, "Zr25–O71": 2.74, "Zr40–O209": 2.56, "Si131–O226": 1.6}, "broken_bonds_angstrom": {"Zr1–O79": 2.92, "Zr9–O204": 3.17, "Zr10–O215": 4.13, "Zr11–O69": 2.97, "Zr17–O78": 2.93, "Zr20–O50": 3.05, "Zr23–O83": 2.89, "Zr24–O195": 2.98, "Zr35–O43": 3.34, "O71–Si131": 2.96}}], "r²SCAN": [{"eV_higher": 0.18, "net_spin_moment_mu_B": 1, "new_bonds_angstrom": {"Zr6–O79": 2.32, "Zr8–O71": 2.2, "Zr10–O71": 2.43, "Zr10–O226": 2.1, "Zr14–O50": 2.36, "Zr19–O76": 2.34, "Zr20–O80": 2.71, "Zr23–O215": 2.09, "Zr25–O71": 2.75, "Zr40–O209": 2.6, "Si131–O226": 1.6}, "broken_bonds_angstrom": {"Zr9–O204": 3.03, "Zr10–O215": 4.23, "Zr20–O50": 2.95, "Zr24–O195": 2.98, "O71–Si131": 2.98}}, {"eV_higher": 0.31, "net_spin_moment_mu_B": 1, "new_bonds_angstrom": {"Zr6–O79": 2.34, "Zr8–O71": 2.15, "Zr9–O100": 2.19, "Zr10–O72": 2.28, "Zr10–O226": 2.02, "Zr14–O50": 2.31, "Zr19–O76": 2.3, "Zr23–O215": 2.09, "Zr25–O71": 2.46, "Zr36–O179": 2.24, "Zr40–O209": 2.47, "Si131–O226": 1.59}, "broken_bonds_angstrom": {"Zr6–O191": 3.15, "Zr9–O204": 3.15, "Zr10–O215": 4.0, "Zr10–O220": 3.49, "Zr11–O69": 3.16, "Zr17–O78": 2.92, "Zr20–O50": 2.99, "Zr23–O83": 3.04, "Zr36–O162": 2.9, "O71–Si131": 3.18}}, {"eV_higher": 0.39, "net_spin_moment_mu_B": 1, "new_bonds_angstrom": {"Zr6–O79": 2.34, "Zr8–O71": 2.34, "Zr10–O72": 2.24, "Zr10–O226": 2.12, "Zr14–O50": 2.24, "Zr19–O76": 2.24, "Zr23–O215": 2.11, "Zr36–O179": 2.26, "Zr40–O209": 2.47, "Si131–O226": 1.72}, "broken_bonds_angstrom": {"Zr6–O191": 3.23, "Zr9–O204": 3.14, "Zr10–O215": 3.82, "Zr10–O220": 3.36, "Zr11–O69": 3.12, "Zr17–O78": 2.89, "Zr20–O50": 3.04, "Zr36–O162": 2.88}}]}}, {"charge": "−2", "formation_energy_eV": {"HSE06": 4.1, "HISS": 5.19}, "in_HSE06": {"net_spin_moment_mu_B": 0, "atoms": [{"atom": "O226", "bonds_angstrom": {"Si131": 1.582, "Zr10": 2.01}, "bond_angles_degrees": [148.6], "iao_charge": -0.87}, {"atom": "Zr1", "bonds_angstrom": {"O210": 1.944, "O224": 2.022, "O215": 2.046, "O47": 2.062, "O43": 2.099}, "iao_charge": 1.62, "iao_charge_in_the_clean_stack": 1.63}, {"atom": "O79", "bonds_angstrom": {"Zr3": 2.052, "Zr35": 2.08, "Zr6": 2.257}, "bond_angles_degrees": [98.0, 105.4, 115.8], "iao_charge": -0.8, "iao_charge_in_the_clean_stack": -0.76}, {"atom": "Zr9", "bonds_angstrom": {"O163": 2.039, "O160": 2.093, "O100": 2.102, "O56": 2.112, "O184": 2.145, "O113": 2.189}, "iao_charge": 1.61, "iao_charge_in_the_clean_stack": 1.62}, {"atom": "O204", "bonds_angstrom": {"Zr12": 2.004, "Zr13": 2.039, "Zr11": 2.448}, "bond_angles_degrees": [91.8, 130.6, 133.1], "iao_charge": -0.79, "iao_charge_in_the_clean_stack": -0.81}, {"atom": "Zr10", "bonds_angstrom": {"O226": 2.01, "O179": 2.019, "O177": 2.055, "O91": 2.123, "O195": 2.218, "O71": 2.263}, "iao_charge": 1.66, "iao_charge_in_the_clean_stack": 1.64}, {"atom": "O215", "bonds_angstrom": {"Zr1": 2.046, "Zr23": 2.081, "Zr33": 2.157}, "bond_angles_degrees": [104.1, 106.0, 149.1], "iao_charge": -0.78, "iao_charge_in_the_clean_stack": -0.83}, {"atom": "O220", "bonds_angstrom": {"Zr17": 2.002, "Zr25": 2.107, "Zr8": 2.137}, "bond_angles_degrees": [102.8, 107.4, 125.7], "iao_charge": -0.78, "iao_charge_in_the_clean_stack": -0.81}], "new_bonds_angstrom": {"Zr6–O79": 2.26, "Zr8–O71": 2.17, "Zr9–O100": 2.1, "Zr10–O71": 2.26, "Zr10–O226": 2.01, "Zr14–O50": 2.31, "Zr19–O76": 2.28, "Zr20–O80": 2.43, "Zr23–O215": 2.08, "Zr25–O71": 2.55, "Zr40–O209": 2.45, "O44–Si136": 2.0, "Si131–O226": 1.58}, "broken_bonds_angstrom": {"Zr1–O79": 3.02, "Zr9–O204": 3.05, "Zr10–O215": 4.36, "Zr10–O220": 3.01, "Zr20–O50": 3.11, "Zr23–O83": 2.87, "Zr24–O195": 3.06, "Zr35–O43": 3.35, "O71–Si131": 3.12}, "largest_move_of_a_host_atom_angstrom": {"within 5 Å": 1.62, "beyond": 1.15}, "included_correction_for_periodic_images_eV": -0.16, "near_atoms_angstrom": {"O226": [0.92, 0.49, 0.71], "Zr10": [1.24, -0.84, -0.76], "O91": [-0.15, 0.31, -1.88], "Si131": [1.41, 1.76, 1.51], "O179": [1.41, -2.37, 0.55], "O222": [-2.62, -0.96, -0.73], "O71": [2.37, 1.02, -1.37], "O195": [-0.07, -1.87], "Zr20": [-1.46, -0.99, -2.65], "O49": [-1.61, -0.16, 2.87], "O83": [0.61, 3.14, 1.17], "O72": [-1.07, -3.11, 0.96], "O61": [1.32, 1.37, 3.08], "O177": [3.17, -1.33, -1.26], "Zr8": [1.19, 1.5, -3.12], "O46": [-3.25, 1.11, 1.3], "Si125": [-2.37, 1.26, 2.63], "O220": [2.11, -0.37, -3.61], "O47": [2.5, 4.14, -0.94], "Zr25": [4.07, -0.14, -2.87], "Zr23": [0.51, 4.82, -1.15], "O100": [3.36, 2.01, -3.36], "Zr33": [0.21, -3.78, -3.52], "O215": [1.63, -4.88, -2.33], "O163": [1.47, 2.16, -5.05], "O210": [4.27, -4.06, -0.8], "Zr17": [-1.16, -5.44], "Zr3": [-4.62, -2.43, -3.37], "Zr11": [-0.09, 1.49, -6.22], "O43": [4.81, 3.87, -1.97], "Zr6": [-2.71, -5.26, -3.03], "Zr1": [3.57, -5.44, -1.98], "O56": [3.47, -5.9], "Zr9": [3.45, 2.5, -5.41], "O79": [-4.82, -4.46, -3.13], "O224": [3.67, -5.25, -3.99], "O160": [5.16, 3.5, -4.73], "O184": [2.79, 4.27, -6.43], "O204": [1.72, 1.83, -7.83], "O113": [4.37, 2.32, -7.38], "Zr12": [1.21, 0.18, -8.85], "Zr35": [-5.45, 5.49, -4.81], "Zr13": [2.75, 3.52, -8.34]}}, "higher_forms_without_the_electronic_search": {"r²SCAN": [{"eV_higher": 0.34, "net_spin_moment_mu_B": 0, "new_bonds_angstrom": {"Zr6–O79": 2.35, "Zr8–O71": 2.09, "Zr9–O100": 2.02, "Zr10–O72": 2.27, "Zr10–O226": 1.99, "Zr14–O50": 2.29, "Zr19–O76": 2.26, "Zr23–O215": 2.08, "Zr25–O71": 2.66, "Zr40–O209": 2.35, "O44–Si136": 1.94, "Si131–O226": 1.6}, "broken_bonds_angstrom": {"Zr6–O191": 3.29, "Zr9–O204": 3.07, "Zr10–O215": 4.01, "Zr10–O220": 3.44, "Zr11–O69": 3.12, "Zr17–O78": 2.89, "Zr20–O50": 3.04, "Zr23–O83": 3.1, "Zr36–O162": 2.87, "O71–Si131": 2.98}}, {"eV_higher": 0.39, "net_spin_moment_mu_B": 0, "new_bonds_angstrom": {"Zr6–O79": 2.34, "Zr8–O71": 2.3, "Zr9–O100": 2.23, "Zr10–O226": 1.94, "Zr14–O50": 2.23, "Zr19–O76": 2.19, "Zr23–O215": 2.11, "Zr36–O179": 2.23, "Zr40–O209": 2.43, "Si131–O226": 1.67}, "broken_bonds_angstrom": {"Zr6–O191": 3.33, "Zr9–O204": 3.12, "Zr10–O215": 3.94, "Zr10–O220": 3.46, "Zr11–O69": 3.09, "Zr17–O78": 2.9, "Zr20–O50": 3.04, "Zr36–O162": 2.92}}, {"eV_higher": 0.79, "net_spin_moment_mu_B": 0, "new_bonds_angstrom": {"Zr3–O210": 2.31, "Zr6–O79": 2.42, "Zr10–O72": 2.32, "Zr10–O226": 1.86, "Zr14–O50": 2.47, "Zr23–O215": 2.09, "Zr24–O77": 2.55, "Zr36–O179": 2.13, "Si122–O226": 1.8}, "broken_bonds_angstrom": {"Zr3–O109": 2.89, "Zr10–O215": 4.31, "Zr10–O220": 3.58, "Zr36–O162": 3.33}}]}}], "to_add_to_HSE06's_formation_energies_eV": {"with O from amorphous ZrO₂ that is in equilibrium with the element Zr": 5.16}, "agreement_of_the_functionals": {"formation_energies_of_one_sign": "3 of 5"}, "run_times": ["r²SCAN relaxation in our DFT code, 22 runs (225 to 226 atoms): 62 to 516 s each on 16 vCPUs (AMD EPYC, Intel Xeon, Intel Xeon 6975P-C).", "search of the defect's forms with the learned potential PET-MAD, 2 runs (226 atoms): 301 to 418 s each on 16 vCPUs (AMD EPYC, Intel Xeon).", "r²SCAN single point with a search for lower states in our DFT code, 9 runs (225 to 226 atoms): 164 to 894 s each on 16 vCPUs (AMD EPYC, Intel Xeon).", "r²SCAN rough single points on the proposed forms in our DFT code, 8 runs (226 atoms): 52 to 292 s each on 16 vCPUs (AMD EPYC, AMD EPYC 9755, Intel Xeon).", "r²SCAN relaxation in our DFT code (226 atoms): 22 s on one H100.", "relaxations with a learned potential, and not DFT, 6 runs (226 atoms): 9 to 17 s each on one shared H100.", "HSE06 relaxation in our DFT code, 9 runs (225 to 226 atoms): 362 to 3,247 s each on 16 vCPUs (AMD EPYC, Intel Xeon).", "HSE06 single point with a search for lower states in our DFT code, 10 runs (225 to 226 atoms): 636 to 2,625 s each on 32 vCPUs (AMD EPYC, Intel Xeon).", "HISS single point with a search for lower states in our DFT code, 6 runs (225 to 226 atoms): 628 to 1,011 s each on 32 vCPUs (AMD EPYC).", "TASK single point with a search for lower states in our DFT code, 6 runs (225 to 226 atoms): 143 to 696 s each on 16 vCPUs (AMD EPYC, Intel Xeon).", "HSE06 relaxation in our DFT code (450 atoms): 30 s on one H200.", "HSE06 relaxation in our DFT code, 5 runs (451 atoms): 60 to 161 s each on one H100."]}